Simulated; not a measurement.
{"material": "amorphous Mg₃₉Al₃₅Si₂₆ oxide", "family": "silicate glasses and oxynitrides", "design": {"base": "Al", "second": "Mg", "second_percent": 39, "third": "Si", "third_percent": 26, "fourth": null, "fourth_percent": 0, "nitrogen": 0}, "nominal_atomic_percent": {"Al": 14.37, "Mg": 16.02, "O": 58.93, "Si": 10.68}, "method": "One cell of this glass, which learned potentials quenched from the melt and DFT then relaxed. One cell's values scatter about the glass's. Springs kept the hot anions from pairing. So fast a quench leaves more disorder than a real glass has, and the composition may really crystallise or unmix. VASP then calculated the cells in r²SCAN+rVV10 at one k-point, without spin. A cell counts as relaxed if no force is over 0.15 eV/Å. A learned potential proposes how the ions follow a strain or a field, and directions in which it slides are pinned. That can leave one cell's modulus a fifth too high. The moduli are Voigt's averages, an upper bound. Neighbours are counted within 1.32 times the cation's usual distance to its three nearest anions, and their means are over the cations. The mean bond length averages each kind of bond's median. The formation energy is from the elements' crystals and molecules, whose runs had their own cutoff and k-meshes, with no correction. The electrons' responses are plain r²SCAN's. The spectrum is of independent electrons on a finer mesh, with the empty bands raised by HSE06's shift. Tauc's line is fitted where α is 30,000 to 200,000 per cm, and no gap is given where it ends well below the cells' lowest transitions. The index is at 633 nm, from ε∞ in a finite field, with that spectrum's dispersion.", "check_against_measurements": {"summary": "Against measurements on dense films and bulk glasses of oxides and oxynitrides, this method's mean error, and its root-mean-square error in a change, were: density 1% low and 5% (45 cases); Young's modulus 18% low and 21% (29 cases); index 1% high and 3% (34 cases); dielectric constant κ 3% low and 37% (76 cases); Tauc gap 13% low and 23% (31 cases, and 1 with no value). Over amorphous materials of all sorts, they were 1% high and 2% for 50 bond lengths, and 1% high and 13% for 53 coordination numbers. No formation energy or thermal conductivity was compared.", "properties": {"density": {"bar": "met", "least_change_taken_as_resolved": "12%"}, "Young's modulus": {"bar": "missed, with an error in a change of 21% (23% among films), against a bar of 11% and 64% for predicting no change", "least_change_taken_as_resolved": "26%"}, "refractive index": {"bar": "missed, with an error in a change of 4.1% among films, against a bar of 3.5% and 19% for predicting no change", "least_change_taken_as_resolved": "7%"}, "dielectric constant κ": {"bar": "missed, with an error in a change of 37% (45% among films), against a bar of 15% and 90% for predicting no change", "least_change_taken_as_resolved": "45%"}, "Tauc gap": {"bar": "missed, with an error in a change of 23%, against a bar of 9% and 39% for predicting no change", "least_change_taken_as_resolved": "26%"}, "mean bond length": {"bar": "missed, with an error in a change of 2.7% among films, against a bar of 2% and 22% for predicting no change", "least_change_taken_as_resolved": "4%"}, "mean coordination number": {"bar": "missed, with an error in a change of 13% (15% among films), against a bar of 10% and 69% for predicting no change", "least_change_taken_as_resolved": "17%"}}}, "atoms_in_the_cell": {"Al": 14, "Mg": 15, "O": 56, "Si": 10}, "density_g_per_cm3": 2.795, "youngs_modulus_gpa": 102.895, "mean_coordination": 4.256, "mean_bond_length_angstrom": 1.828, "formation_energy_ev_per_atom": -3.071, "bulk_modulus_gpa": 87.107, "shear_modulus_gpa": 39.48, "failures": [], "structure_from_the_learned_potential": {"cubic_cell_side_angstrom": 10.466, "positions_angstrom": {"Al": [[7.705, 3.204, 4.69], [5.723, 9.266, 9.273], [1.229, 5.34, 0.822], [2.829, 4.358, 8.798], [0.167, 8.121, 10.067], [5.739, 0.52, 4.091], [1.282, 2.334, 1.669], [6.804, 3.747, 7.452], [7.135, 8.033, 4.223], [8.152, 10.021, 0.378], [0.023, 10.172, 2.134], [10.117, 4.657, 8.759], [5.978, 0.948, 6.932], [10.145, 8.668, 5.019]], "Mg": [[9.49, 7.365, 2.153], [5.29, 9.26, 1.939], [9.015, 1.647, 7.295], [2.638, 1.198, 3.951], [0.495, 7.077, 7.392], [1.215, 6.189, 4.31], [3.541, 10.012, 6.772], [7.54, 4.349, 10.346], [8.391, 9.089, 7.223], [2.294, 1.398, 9.455], [7.338, 2.57, 2.065], [5.238, 2.091, 9.599], [2.718, 9.2, 0.346], [3.888, 7.035, 5.443], [0.964, 3.649, 6.254]], "O": [[2.79, 5.827, 1.319], [3.53, 8.044, 7.04], [3.506, 2.621, 4.868], [8.645, 2.838, 0.637], [0.83, 7.503, 5.59], [10.244, 9.818, 6.446], [6.653, 5.433, 7.111], [1.009, 1.018, 2.774], [4.171, 8.436, 9.531], [0.656, 1.814, 0.093], [4.374, 0.548, 2.884], [8.789, 8.319, 0.291], [5.207, 0.3, 8.398], [7.589, 7.125, 2.729], [2.765, 3.792, 7.084], [1.991, 0.247, 7.921], [3.005, 6.697, 3.793], [9.547, 7.846, 8.567], [0.789, 9.433, 0.633], [3.552, 8.382, 1.842], [9.635, 2.951, 8.747], [7.589, 0.389, 6.972], [8.438, 8.276, 5.356], [6.99, 4.586, 1.735], [9.022, 3.299, 3.527], [6.396, 9.752, 0.362], [5.182, 6.525, 2.249], [6.68, 3.234, 9.059], [6.92, 6.603, 0.186], [2.983, 2.548, 1.96], [8.032, 3.066, 6.394], [10.28, 8.846, 3.277], [5.044, 0.209, 5.668], [0.944, 4.199, 4.445], [1.698, 7.809, 9.002], [0.574, 3.961, 1.858], [6.773, 1.918, 3.92], [8.874, 0.269, 1.754], [6.897, 4.736, 4.547], [5.356, 2.762, 6.798], [3.506, 0.528, 0.373], [1.232, 4.617, 9.669], [0.204, 6.711, 0.678], [0.244, 5.165, 7.245], [8.723, 5.628, 9.355], [5.58, 2.05, 1.085], [3.492, 2.919, 9.464], [3.555, 5.925, 8.664], [7.082, 8.242, 8.638], [4.517, 5.052, 5.685], [2.125, 0.014, 5.412], [6.366, 9.438, 3.544], [10.058, 5.886, 3.233], [0.356, 1.835, 6.506], [5.873, 7.134, 5.141], [8.882, 0.591, 9.537]], "Si": [[10.256, 4.3, 3.319], [3.581, 6.823, 2.284], [9.532, 1.994, 10.09], [3.264, 7.484, 8.55], [6.112, 5.592, 5.615], [4.005, 3.495, 6.051], [6.674, 6.145, 1.767], [8.114, 7.241, 9.557], [1.056, 0.385, 6.568], [4.138, 1.51, 1.54]]}}, "structure_relaxed_by_dft": {"cubic_cell_side_angstrom": 10.447, "positions_angstrom": {"Al": [[7.683, 3.213, 4.671], [5.704, 9.252, 9.255], [1.211, 5.329, 0.807], [2.828, 4.345, 8.791], [0.16, 8.109, 10.051], [5.726, 0.529, 4.089], [1.283, 2.335, 1.658], [6.807, 3.752, 7.443], [7.113, 8.025, 4.219], [8.14, 10.011, 0.375], [0.014, 10.162, 2.14], [10.097, 4.647, 8.723], [5.961, 0.957, 6.924], [10.12, 8.648, 5.014]], "Mg": [[9.457, 7.353, 2.144], [5.283, 9.292, 1.928], [9.005, 1.643, 7.251], [2.621, 1.202, 3.947], [0.484, 7.073, 7.376], [1.202, 6.17, 4.305], [3.537, 9.998, 6.761], [7.54, 4.337, 10.335], [8.365, 9.07, 7.212], [2.319, 1.385, 9.434], [7.37, 2.539, 2.057], [5.249, 2.085, 9.59], [2.712, 9.179, 0.375], [3.86, 7.033, 5.435], [0.959, 3.638, 6.238]], "O": [[2.765, 5.828, 1.3], [3.521, 8.036, 7.038], [3.505, 2.61, 4.863], [8.659, 2.837, 0.619], [0.835, 7.493, 5.578], [10.219, 9.791, 6.444], [6.641, 5.438, 7.104], [1.0, 1.028, 2.772], [4.155, 8.428, 9.529], [0.677, 1.804, 0.079], [4.362, 0.559, 2.89], [8.763, 8.308, 0.294], [5.183, 0.301, 8.381], [7.562, 7.115, 2.732], [2.754, 3.778, 7.08], [1.992, 0.249, 7.903], [2.986, 6.678, 3.788], [9.519, 7.838, 8.552], [0.784, 9.41, 0.652], [3.586, 8.355, 1.85], [9.638, 2.935, 8.699], [7.57, 0.392, 6.963], [8.418, 8.25, 5.353], [7.021, 4.557, 1.745], [9.0, 3.281, 3.51], [6.387, 9.753, 0.351], [5.161, 6.422, 2.268], [6.695, 3.213, 9.043], [6.907, 6.578, 0.197], [2.976, 2.564, 1.961], [8.022, 3.071, 6.373], [10.244, 8.832, 3.273], [5.032, 0.215, 5.661], [0.942, 4.177, 4.426], [1.685, 7.789, 8.988], [0.566, 3.956, 1.841], [6.759, 1.919, 3.913], [8.85, 0.288, 1.755], [6.881, 4.747, 4.539], [5.353, 2.769, 6.791], [3.506, 0.525, 0.392], [1.225, 4.601, 9.638], [0.174, 6.69, 0.667], [0.243, 5.165, 7.211], [8.701, 5.61, 9.318], [5.587, 2.048, 1.094], [3.502, 2.91, 9.455], [3.558, 5.911, 8.661], [7.05, 8.221, 8.62], [4.498, 5.053, 5.686], [2.123, 10.438, 5.388], [6.36, 9.435, 3.533], [10.023, 5.876, 3.229], [0.361, 1.825, 6.462], [5.844, 7.142, 5.133], [8.883, 0.578, 9.513]], "Si": [[10.232, 4.287, 3.302], [3.581, 6.79, 2.284], [9.538, 1.987, 10.049], [3.257, 7.469, 8.547], [6.089, 5.601, 5.608], [3.997, 3.492, 6.046], [6.662, 6.109, 1.781], [8.088, 7.222, 9.54], [1.058, 0.373, 6.548], [4.137, 1.528, 1.549]]}}, "run_times": ["melt and quench on the learned potential PET-MAD-S 1.6 (with VASP's single points, to correct its pressure), 6 runs (95 to 100 atoms): 5,306 to 6,016 s each on 4 vCPUs (AMD EPYC, Intel Xeon).", "r²SCAN+rVV10 relaxation in VASP, 6 runs (95 to 100 atoms): 283 to 353 s each on 16 vCPUs (AMD EPYC, Intel Xeon).", "r²SCAN response to a field in VASP, 4 runs (95 to 100 atoms): 682 to 1,550 s each on 16 vCPUs (AMD EPYC).", "r²SCAN+rVV10 force constants in VASP, 4 runs (95 to 100 atoms): 450 to 575 s each on 16 vCPUs (AMD EPYC, Intel Xeon).", "r²SCAN+rVV10 elastic constants in VASP, 6 runs (95 to 100 atoms): 548 to 1,102 s each on 16 vCPUs (AMD EPYC, Intel Xeon).", "HSE06 levels in VASP, 4 runs (95 to 100 atoms): 103 to 163 s each on 16 vCPUs (AMD EPYC, Intel Xeon).", "r²SCAN optical spectrum in VASP, 4 runs (95 to 100 atoms): 362 to 868 s each on 16 vCPUs (AMD EPYC, Intel Xeon)."]}